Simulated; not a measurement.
{"formula": "Ta2Nb2Rh", "space_group": "I4/mmm", "property": "plasma frequency and Fermi velocity", "method": {"name": "r²SCAN", "program": "The DFT code and BoltzTraP2 26.3.1", "known_error": "In our tests on 28 metals, its plasma frequencies missed the measured ones by 13% in the median and were mostly too high, most of all in the magnets Fe and FeSn, at 1.7 and 2.6 times the measured."}, "notes": ["BoltzTraP2 interpolated the bands from 528 irreducible k-points. The sums over the Fermi surface are at 300 K, without spin–orbit coupling. The plasma frequency is Drude's, unscreened. All electrons are taken to have one mean free path λ, which isn't calculated. Correlations that make electrons heavier are left out."], "values": {"plasma_frequency_eV": 4.79, "rms_fermi_velocity_1e5_m_per_s": 4.98, "resistivity_times_mean_free_path_1e-16_ohm_m2": 11.9, "lowest_plasma_frequency_eV": 3.82, "highest_plasma_frequency_eV": 5.21, "resistivity_times_mean_free_path_along_best_axis_1e-16_ohm_m2": 9.94, "resistivity_times_mean_free_path_along_worst_axis_1e-16_ohm_m2": 19.9}, "structure": {"cell": {"a": 3.256, "c": 16.116}, "sites": [["Ta", "4e", 0, 0, 0.4033], ["Nb", "4e", 0, 0, 0.2003], ["Rh", "2a", 0, 0, 0]], "relaxed_in": "r²SCAN", "starting_structure": "a calculated one from the Alexandria database"}, "ground_state": {"method": "r²SCAN", "program": "dft", "energy_above_hull_meV_per_atom": 35, "magnetic_order": "none"}, "notes_on_the_results": {"notes": ["The plasma frequency is 5.21 eV in the ab plane and 3.82 along c, with a root mean square of 4.79. On their own k-mesh, these sums have 0.60 states per eV and atom at the Fermi level.", "The resistivity times λ is 9.94 × 10⁻¹⁶ Ω m² in the ab plane and 19.9 along c, with a harmonic mean of 11.9."]}, "run_times": {"this_property": ["r²SCAN single point with band energies, 4 runs (5 atoms, 576 k-points): from 8 s (bands at 87 k-points) to 26 s (bands at 320 k-points) on 4 vCPUs (AMD EPYC), summing to 66 s.", "r²SCAN single point with band energies (5 atoms, 576 k-points, bands at 528 k-points): 9 s on 16 vCPUs (AMD EPYC).", "BoltzTraP2, band interpolation and Boltzmann transport, 3 runs (5 atoms, 6 bands): from 5 s (87 irreducible k-points) to 8 s (528 irreducible k-points) on 4 vCPUs (AMD EPYC), summing to 20 s.", "Together these used 8.1 vCPU-minutes."]}}